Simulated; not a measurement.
{"formula": "MgSb", "space_group": "Pnma", "property": "Bader charges", "method": {"name": "r²SCAN+rVV10, with Bader's analysis of the density", "program": "our DFT code", "known_error": "In our tests on over 100 crystals, our DFT code's and VASP's mean charges of an element differed by 0.01 e in the median, and by about 0.3 e at most, in perchlorates, where our DFT code's match a calculation with all the electrons."}, "notes": ["A Bader charge is not an oxidation state: in a salt it's usually smaller, and in an alloy it also counts how the atoms share the space.", "Our own script averages the atoms' charges, and gives any maximum of the density on a bond between two like atoms of a non-metal or metalloid to those atoms.", "Electrons between the atoms, as in an electride, count as an atom's unless the density has a maximum there.", "The values leave out spin–orbit coupling."], "caution": "The crystal's structure or ground state is in some doubt; see the notes after the results.", "values": {"mean_charges_e": {"Mg": 1.57, "Sb": -1.57}, "mean_basin_volumes_Å3": {"Mg": 7.7, "Sb": 47.5}}, "structure": {"cell": {"a": 6.343, "b": 4.448, "c": 7.824}, "sites": [["Mg", "4c", 0.1779, 0.25, 0.1038], ["Sb", "4c", 0.0909, 0.25, 0.7484]], "relaxed_in": "r²SCAN+rVV10", "starting_structure": "a calculated one from the Alexandria database"}, "ground_state": {"method": "r²SCAN+rVV10", "program": "our DFT code", "energy_above_hull_meV_per_atom": 96, "magnetic_order": "none"}, "notes_on_the_results": {"notes": ["The remaining notes are on the crystal's structure and ground state.", "Another structure of this formula, one built by analogy with a form of ZnSb, in space group Pbca, lies 52 meV per atom below the crystal."]}, "run_times": {"this_property": ["Our DFT code, r²SCAN+rVV10 single point with Bader charges (8 atoms, 420 k-points): 8 s on 16 vCPUs (Intel Xeon)."]}}